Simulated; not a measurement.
{"formula": "Cs2KZnF6", "space_group": "Fm-3m", "property": "plasma frequency and Fermi velocity", "method": {"name": "r²SCAN", "program": "The DFT code and BoltzTraP2 26.3.1", "known_error": "In our tests on 28 metals, its plasma frequencies missed the measured ones by 13% in the median and were mostly too high, most of all in the magnets Fe and FeSn, at 1.7 and 2.6 times the measured."}, "notes": ["BoltzTraP2 interpolated the bands from 120 irreducible k-points. The sums over the Fermi surface are at 300 K, without spin–orbit coupling. The plasma frequency is Drude's, unscreened. All electrons are taken to have one mean free path λ, which isn't calculated. Correlations that make electrons heavier are left out.", "These are the figures of the magnetic order that is given, and can change much with that order.", "The remaining notes are on the crystal's structure and ground state.", "Without a U, r²SCAN can turn an insulating oxide or halide with moments into a metal.", "r²SCAN can give a metal moments that are too large, or that the real one lacks, and can choose the wrong order."], "caution": "The crystal's structure or ground state is in some doubt; see the notes after the results.", "values": {"plasma_frequency_eV": 0.87, "rms_fermi_velocity_1e5_m_per_s": 0.75, "resistivity_times_mean_free_path_1e-16_ohm_m2": 51.6, "spin_polarisation_of_current_percent": -100}, "structure": {"cell": {"a": 9.001}, "sites": [["Cs", "8c", 0.25, 0.25, 0.25], ["K", "4a", 0, 0, 0], ["Zn", "4b", 0.5, 0.5, 0.5], ["F", "24e", 0.2836, 0, 0]], "relaxed_in": "r²SCAN", "starting_structure": "a calculated one from the Alexandria database"}, "ground_state": {"method": "r²SCAN", "program": "dft", "energy_above_hull_meV_per_atom": 0, "magnetic_order": "ferromagnetic", "kind_of_order_is_decided_in_this_method": false}, "notes_on_the_results": {"notes": ["The mean plasma frequency is 0.00 eV for the majority spin and 0.87 eV for the minority spin, which add in squares. In these sums the two spins have 0.00 and 0.94 states per eV and atom. With one relaxation time, the current's spin polarisation is 100%, in favour of the minority spin.", "The remaining notes are on the crystal's structure and ground state.", "The magnetic order is undecided, since the lowest states are too close to rank with confidence.", "The Zn ions lie on a symmetry axis and, by a rough count from the net moment, may have their d level partly filled. Uniform strains that split it led to no clearly lower state, but no run started from a Jahn–Teller distortion that alternates from ion to ion. So r²SCAN could have missed a gap that needs such a distortion, or an order of the orbitals or charges."]}, "run_times": {"this_property": ["r²SCAN single point with band energies (10 atoms, 8×8×8 k-mesh, bands at 22 k-points, spin-polarised): 20 s on 4 vCPUs (Intel Xeon).", "r²SCAN single point with band energies, 4 runs (10 atoms, 8×8×8 k-mesh, spin-polarised): from 9 s (bands at 56 k-points) to 14 s (bands at 320 k-points) on 16 vCPUs (AMD EPYC), summing to 43 s.", "BoltzTraP2, band interpolation and Boltzmann transport, 3 runs (10 atoms, 2 bands): from 2 s (22 irreducible k-points) to 3 s (120 irreducible k-points) on 4 vCPUs (Intel Xeon), summing to 7 s.", "Together these used 13 vCPU-minutes."]}}